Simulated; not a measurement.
{"formula": "Cs4Fe3F10", "space_group": "Cmce", "property": "lattice thermal conductivity", "of": {"temperature_K": 300}, "method": {"name": "harmonic phonons by finite displacements in r²SCAN+U", "program": "Our DFT code for the forces and phonopy 4.13 for the interpolation, with our own scripts for the force constants and sums", "known_error": "In our tests of r²SCAN, 11 of 136 crystals with a measured structure had an imaginary mode, and in 7 crystals whose lowest mode was at 20i to 73i cm⁻¹, VASP's lay within 9 cm⁻¹ of it."}, "notes": ["Wavevectors q are in the reciprocal axes of the conventional cell. After ≡ comes the shortest equivalent one.", "The remaining notes are on the crystal's structure and ground state.", "In our tests on five chlorides and bromides, the gap in r²SCAN with a U was up to 1.5 eV too narrow. We have tested no fluoride, whose gap may be several eV too narrow.", "r²SCAN+U can choose the wrong magnetic order, or give one to a crystal that really has none."], "caution": "Some of these results are doubtful; see the notes after them.", "structure": {"cell": {"a": 6.27, "b": 14.471, "c": 14.219}, "sites": [["Cs", "8f", 0, 0.0385, 0.3613], ["Cs", "8f", 0, 0.2446, 0.1053], ["Fe", "4a", 0, 0, 0], ["Fe", "8f", 0, 0.1252, 0.8468], ["F", "8e", 0.25, 0.3787, 0.25], ["F", "8f", 0, 0.019, 0.1486], ["F", "8f", 0, 0.2423, 0.366], ["F", "16g", 0.2167, 0.101, 0.9657]], "relaxed_in": "r²SCAN+U (U = 2.5 eV on Fe)", "starting_structure": "a measured one from the Crystallography Open Database"}, "values": {"conductivity_W_per_m_K": null}, "ground_state": {"method": "r²SCAN+U", "program": "our DFT code", "energy_above_hull_meV_per_atom": 8, "magnetic_order": "antiferromagnetic"}, "notes_on_the_results": {"notes": ["No conductivity was calculated, since the Boltzmann equation needs every phonon to be real.", "There are imaginary modes at 6 of the 6 wavevectors that were calculated. The lowest calculated mode is 261i cm⁻¹ at the zone-boundary point q = (1, 0, 0) ≡ (0, 1, 0). It has 93% of its kinetic energy on F. F moves furthest. So the crystal, as calculated, would distort at 0 K.", "In a magnet with a gap, an imaginary mode of over half the spectrum's highest frequency may mean that the electrons' calculated state is itself unstable, or nearly so, to another order of charges or orbitals. Its size may then be far off, and it needn't show that the real crystal distorts."]}, "run_times": {"this_property": ["Our DFT code, r²SCAN+U single point, 137 runs (spin-polarised): from 63 s (34 atoms, 40 k-points) to 12 min (68 atoms, 20 k-points) on 16 vCPUs, summing to 13 h.", "Our DFT code, PBEsol+U single point, 2 runs (34 atoms, 16 k-points, spin-polarised): 56 to 77 s each on 4 vCPUs (Intel Xeon).", "Our DFT code, PBEsol+U single point (34 atoms, 80 k-points, spin-polarised): 68 s on 16 vCPUs (Intel Xeon).", "Our DFT code, PBEsol+U search for the lowest filling of the orbitals (34 atoms, 5 k-points, spin-polarised, light settings): 2.5 min on 4 vCPUs (Intel Xeon).", "Our DFT code, PBEsol+U relaxation (34 atoms, 16 k-points, spin-polarised, 6 steps): 43 s on 16 vCPUs (Intel Xeon).", "Our DFT code, PBEsol+U single point with band energies, 2 runs (34 atoms, 80 k-points, spin-polarised): 60 s (bands at 10 k-points) and 84 s (bands at 38 k-points) on 16 vCPUs (Intel Xeon).", "Our DFT code, PBEsol+U DFPT permittivity and Born charges with their ground state (34 atoms, 24 k-points, 24-point k-mesh for the field's response in a reduced basis, spin-polarised): 15 min on 16 vCPUs (Intel Xeon).", "phonopy, phonon spectrum and thermal properties from given force constants (34 atoms): 11 s on 4 vCPUs (AMD EPYC).", "phonopy, phonon density of states from given force constants (34 atoms): 4 s on 4 vCPUs (AMD EPYC).", "Together these used 219 vCPU-hours."]}}